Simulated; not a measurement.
{"formula": "C12H14Cl2N2Sn", "space_group": "P2_1/c", "property": "effective masses", "method": {"name": "r²SCAN+rVV10 without spin–orbit coupling or phonons, as the bare bands' conductivity masses, averaged over each edge's carriers at 300 K", "program": "The DFT code and BoltzTraP2 26.3.1"}, "notes": ["A carrier's mass is the harmonic mean over directions.", "The distance to the next band is the least at one k-point, among the states within 0.1 eV of the edge.", "Coordinates of k are in the reciprocal axes of the conventional cell.", "The remaining notes are on the crystal's structure and ground state.", "The gap in r²SCAN+rVV10 is typically 20 to 30% too narrow, by our tests."], "caution": "Some of these results are doubtful; see the notes after them.", "structure": {"cell": {"a": 6.328, "b": 10.01, "c": 10.642, "beta": 97.48}, "sites": [["N", "4e", 0.1871, 0.2065, 0.9944], ["H", "4e", 0.0519, 0.2142, 0.6438], ["H", "4e", 0.1294, 0.5047, 0.7512], ["H", "4e", 0.2001, 0.6587, 0.6822], ["H", "4e", 0.2628, 0.0071, 0.6557], ["H", "4e", 0.3545, 0.5116, 0.6655], ["H", "4e", 0.3393, 0.1435, 0.8455], ["H", "4e", 0.4443, 0.6546, 0.1622], ["Sn", "2a", 0, 0, 0], ["C", "4e", 0.1678, 0.1966, 0.579], ["C", "4e", 0.1955, 0.5504, 0.6721], ["C", "4e", 0.2864, 0.0803, 0.5838], ["C", "4e", 0.3252, 0.2248, 0.911], ["C", "4e", 0.4335, 0.0607, 0.4981], ["C", "4e", 0.4487, 0.1616, 0.409], ["Cl", "4e", 0.2673, 0.6178, 0.373]], "relaxed_in": "r²SCAN+rVV10", "starting_structure": "a measured one from the Crystallography Open Database"}, "values": {"electron_mass_mₑ": 5.7, "electron_masses_by_direction_mₑ": {"along b": 3.9, "along c": 4.2, "normal to the bc plane": 33}, "electron_density_of_states_mass_mₑ": 5.8, "effective_density_of_conduction_states_at_300_K_per_cm3": 3.5e+20, "conduction_bottom_at": "zone-boundary point k = (0.5, 0, 0)", "distance_to_the_next_conduction_band_eV": 0.0, "hole_mass_mₑ": 7.8, "hole_masses_by_direction_mₑ": {"at 21° from [10−1]": 6.8, "along b": 7.9, "at 8° from [101]": 9.2}, "hole_density_of_states_mass_mₑ": 8.5, "effective_density_of_valence_states_at_300_K_per_cm3": 6.2e+20, "valence_top_at": "near k = (0.13, 0, −0.24)", "distance_to_the_next_valence_band_eV": 0.0}, "ground_state": {"method": "r²SCAN+rVV10", "program": "dft", "energy_above_hull_meV_per_atom": 188, "magnetic_order": "none"}, "notes_on_the_results": {"on_the_method": {"known_error": "We have no test on bands as narrow as its electrons' and holes', whose masses depend strongly on the functional, and whose real carriers often hop as small polarons."}}, "run_times": {"this_property": ["r²SCAN+rVV10 single point with band energies, 6 runs (62 atoms, 16 k-points): from 10 s (bands at 1 k-point) to 55 s (bands at 320 k-points) on 16 vCPUs (AMD EPYC), summing to 3.6 min.", "BoltzTraP2, band interpolation and Boltzmann transport (62 atoms, 6 bands, 459 irreducible k-points): 4 s on 4 vCPUs (AMD EPYC).", "Together these used 58 vCPU-minutes."]}}